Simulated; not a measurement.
{"formula": "CuHg2InS4", "space_group": "Pmn2_1", "property": "point defect", "of": {"defect": "Mg on In's site"}, "method": {"name": "HSE06 supercell at one k-point, with the atoms held where r²SCAN left them after a search in PBEsol, and corrected for its size", "program": "VASP 6.6.1, with our DFT code for the band gap and the permittivities, and pydefect 0.10.1 for the correction", "known_error": "Only two deep acceptors' levels were checked, which were 0.06 and 0.13 eV deeper than measured; those tests had no host whose gap r²SCAN closes."}, "notes": ["Charges from +1 to −1 were calculated, in a supercell of 48 atoms whose images lie 9.7 Å apart. There, at one mean-value k-point, away from Γ, VASP relaxed ten defect structures with PBEsol, and then, with r²SCAN, the best at each charge that the defect held. A relaxation stops, often at its first step in the second functional, once it is predicted to gain under 4 meV more in the first or 8 meV in the second, and that gain is counted. One that runs out of steps may have up to 50 meV left. The size correction (after Kumagai and Oba) uses a static permittivity of 15.2 to 17.7 by axis, from our DFT code's perturbation theory with r²SCAN. That functional gives this crystal next to no gap, so the permittivity is a rough one, from a coarse k-mesh that avoids the points of high symmetry.", "A shallow level's depth isn't the hybrid's own, since the model takes its mass and permittivity from the study in r²SCAN.", "The remaining notes are on the crystal's structure and ground state.", "r²SCAN puts Cu's and Ag's filled d levels too high, so such a compound's gap is typically 0.6 to 1.1 eV too narrow, and can close."], "caution": "Some of these results are doubtful; see the notes after them.", "values": {"host_band_gap_eV": 0.72, "stable_charges": [0, -1], "transition_levels": [{"charges": "0/-1", "above_valence_band_eV": 0.03, "below_conduction_band_eV": 0.69, "kind": "shallow acceptor"}]}, "structure": {"cell": {"a": 8.022, "b": 7.059, "c": 6.648}, "sites": [["Cu", "2a", 0, 0.1621, 0], ["Hg", "4b", 0.2488, 0.3318, 0.4942], ["In", "2a", 0, 0.8377, 0.4979], ["S", "2a", 0, 0.1577, 0.6538], ["S", "2a", 0, 0.8601, 0.1239], ["S", "4b", 0.2359, 0.3202, 0.1069]], "relaxed_in": "r²SCAN", "starting_structure": "a calculated one from the Alexandria database"}, "ground_state": {"method": "r²SCAN", "program": "our DFT code", "energy_above_hull_meV_per_atom": 15, "magnetic_order": "none"}, "notes_on_the_results": {"notes": ["VASP then ran HSE06 on two of the defect's structures and on the perfect cell, with the atoms held. Those are the states that were stable in r²SCAN or might become so, and the hybrid hasn't tested any other charge. The valence-band top is the perfect cell's highest level, moved by r²SCAN's step from its k-point to the true top, and the gap of 0.7 eV is HSE06's by our DFT code. Spin–orbit coupling is left out, and may narrow that gap by up to a few tenths of an eV.", "As the Fermi level rises through the gap, the defect's charge goes from 0 to −1. (0/−1) is shallow: no deeper state of its hole was found, and a hydrogen-like model with a calculated band mass of 0.6 free-electron masses binds it by roughly 0.029 eV. No positive state was found to be stable in the gap.", "Counting from the valence-band top, the study from r²SCAN's energies, in the same gap, has (0/−1) shallow, about 0.029 eV from the valence-band top by a hydrogen-like model.", "At a charge of −1, it has 4 S at 2.44 Å, where In had 4 S at 2.49 Å.", "In HSE06 some of the charge is in a band at a charge of 0, so that state is left out.", "These further numbers aren't settled. A state at a charge of 0 isn't counted, since some of the charge is in a band. If it is counted, then by HSE06's own states, at 0 and −1, (0/−1) lies 0.15 eV above the valence-band top. The energy of so spread a hole depends on the cell. At its one k-point, the perfect crystal's highest filled level lies 0.11 eV below the valence-band top, and the hole gains up to 0.12 eV by exchange with itself.", "With so narrow a gap in r²SCAN the bands are far from parabolic, so the band mass is rough, and so is a shallow level's depth. Only the nearest neighbours are listed, so longer bonds may be left out.", "In r²SCAN the crystal's bands meet or nearly do, so its step to the valence-band top is rough."]}, "run_times": {"this_property": ["Our DFT code, r²SCAN single point (16 atoms, 36 k-points): 11 s on 4 vCPUs (AMD EPYC 9R45).", "Our DFT code, HSE06 single point, 2 runs (16 atoms, 54 k-points): 1.8 to 2.6 min each on 16 vCPUs (AMD EPYC).", "Our DFT code, HSE06 single point with band energies (16 atoms, 54 k-points, bands at 4 k-points): 7.6 min on 16 vCPUs (AMD EPYC).", "Our DFT code, r²SCAN single point with band energies (16 atoms, 54 k-points, bands at 4 k-points): 28 s on 4 vCPUs (Intel Xeon 6975P-C).", "Our DFT code, r²SCAN DFPT permittivity and Born charges with their ground state (16 atoms, 36 k-points): 22 min on 4 vCPUs (AMD EPYC 9R45).", "Our DFT code, r²SCAN DFPT Γ-point phonons with their ground state (16 atoms, 36 k-points): 38 min on 16 vCPUs (AMD EPYC).", "pydefect, finite-size charge corrections, 10 runs: 1 to 2 s each on 4 vCPUs, summing to 15 s.", "Its runs, timed or not, include those on the perfect crystal, and the semilocal search for the defect's structures."]}}